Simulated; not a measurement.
{"formula": "YCo6Zn6", "space_group": "Immm", "property": "orbital make-up of the electronic states", "method": {"name": "r²SCAN, with Löwdin's projections of the states", "program": "our DFT code", "known_error": "In our tests on 61 crystals, our DFT code and VASP agreed within 0.05 eV on a centre and 1 point on a share nine times in ten, but another choice of orbitals often changes a share by 10 to 60% of itself, and typically moves a centre by 0.1 eV, or by 0.3 for an early metal's d and 0.7 for a metal's p."}, "notes": ["Our DFT code projects the states on free atoms' orbitals, made orthogonal by Löwdin's method, and our own script averages over energy, so counts and shares are approximate.", "A shell's centre is the mean energy of the middle 80% of its filled states, over all its element's atoms, and its marks are the means around their 10% and 90% points. Its count includes its share of the bonds, so a formally empty shell has one too.", "In our tests against measurement (in arXiv:1505.05245 and arXiv:2007.11150), r²SCAN put the d states of Zn and Cd 1.6 to 3.2 eV too high.", "Energies are from the Fermi level, and states are counted down to −12 eV, or −17 for Y 4d and Zn 3d. A shell may have gaps between its marks, so its centre is a mean and needn't be a level. Weight in a distant band can pull a mark far out, and the centre too.", "Densities of states are of both spins, and are converged to about 5%, except beside narrow peaks and in dips. Those at the Fermi level are averaged over about 0.1 eV, so beside a steep edge they take in its tail.", "The d shell of Y is wide enough to take in part of the neighbours' states, so its weight in the filled states and at the Fermi level can be too high.", "The remaining notes are on the crystal's structure and ground state.", "r²SCAN puts the magnetic metals Cr, Fe and Co too low in energy beside many of their compounds, so one that has been made can seem unstable, most of all where that element is among its competing phases.", "r²SCAN can give a metal moments that are too large, or that the real one lacks, and can choose the wrong order."], "caution": "Some of these results are doubtful; see the notes after them.", "values": {"filled_shells": {"Y 4d": {"electrons_per_atom": 2.7, "centre_eV": -2.76, "lower_mark_eV": -6.5, "upper_mark_eV": -0.5}, "Co 3d": {"electrons_per_atom": 7.9, "centre_eV": -2.48, "lower_mark_eV": -4.3, "upper_mark_eV": -0.9}, "Zn 3d": {"electrons_per_atom": 10.0, "centre_eV": -7.53, "lower_mark_eV": -7.9, "upper_mark_eV": -7.1}}, "states_at_the_fermi_level_per_eV_per_atom": 0.3, "mean_states_per_eV_per_atom_in_ranges_from_the_fermi_level": {"−1.5 to 0 eV": 0.68, "−0.3 to 0 eV": 0.34, "0 to 0.3 eV": 0.47, "0 to 1.5 eV": 0.71}, "shares_at_the_fermi_level_percent": {"Co 3d": 42, "Y 4d": 14, "Zn 3d": 1, "the rest": 43}, "states_at_the_fermi_level_per_eV_per_atom_of_its_element": {"Y 4d": 0.54, "Co 3d": 0.28, "Zn 3d": 0.007}}, "structure": {"cell": {"a": 4.86, "b": 8.466, "c": 8.541}, "sites": [["Y", "2a", 0, 0, 0], ["Co", "4j", 0.5, 0, 0.2385], ["Co", "8k", 0.25, 0.25, 0.25], ["Zn", "4g", 0, 0.35, 0], ["Zn", "4h", 0, 0.2963, 0.5], ["Zn", "4i", 0, 0, 0.3365]], "relaxed_in": "r²SCAN", "starting_structure": "a calculated one from the Alexandria database"}, "ground_state": {"method": "r²SCAN", "program": "our DFT code", "energy_above_hull_meV_per_atom": 22, "magnetic_order": "ferromagnetic"}, "notes_on_the_results": {"notes": ["Within 1.5 eV of the Fermi level the density of states, per eV and atom and averaged over about 0.1 eV, is highest (1.02) at the lower end of that range. Within 1.5 eV of the Fermi level it is lowest (0.28) at −0.05 eV.", "The rest of the states lies in shells that aren't named, such as most elements' outer s, or in no orbital, as between the atoms. At the Fermi level it is so large that the named shells are a poor description. Most metals' empty p shells aren't projected on, so their neighbours' counts and shares take in part of that weight."]}, "run_times": {"this_property": ["Our DFT code, r²SCAN single point with density of states (13 atoms, 9×9×9 k-mesh, 16×16×16 k-mesh for the density of states, spin-polarised): 2.7 min on 16 vCPUs (AMD EPYC)."]}}